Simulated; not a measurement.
{"formula": "Rb2SnBr6", "space_group": "Fm-3m", "property": "relaxed structure and ground state", "method": {"name": "revPBE+D3", "program": "dft", "in_general": "The crystal is relaxed with density functional theory in a plane-wave PAW code, using revPBE+D3, with spin. That is revPBE, a GGA functional, with the D3(BJ) correction for dispersion forces. DFT starts from a learned potential's guess (PET-MAD or PET-OMat) where that lies near the starting structure, and from the starting structure too where the guess goes far. A few collinear magnetic orders are tried wherever a moment survives, and the relaxation keeps the starting symmetry unless such an order lowers it. All this is at 0 K, for perfectly ordered crystals, without zero-point energy, spin–orbit coupling or a Hubbard U."}, "values": {"volume_Å3_per_atom": 34.48, "density_g_per_cm3": 4.12, "formation_energy_eV_per_atom": -1.266, "band_gap_eV": 1.24, "least_direct_gap_eV": 1.24, "magnetic_order": "none"}, "structure": {"cell": {"a": 10.747}, "sites": [["Rb", "8c", 0.25, 0.25, 0.25], ["Sn", "4a", 0, 0, 0], ["Br", "24e", 0.2459, 0, 0]], "relaxed_in": "revPBE+D3", "starting_structure": "a calculated one from the Materials Project", "before_relaxation": {"space_group": "Fm-3m", "cell": {"a": 10.782}, "sites": [["Rb", "8c", 0.25, 0.25, 0.25], ["Sn", "4a", 0, 0, 0], ["Br", "24e", 0.2432, 0, 0]]}}, "notes_on_the_results": {"notes": ["Relaxed Rb₂SnBr₆: space group Fm-3m, 9 atoms in the primitive cell, 34.48 Å³ per atom, 4.12 g/cm³", "Neighbours: Rb has 12 Br at 3.80 Å [RbBr₁₂ cuboctahedron]. Sn has 6 Br at 2.64 Å [SnBr₆ octahedron]. Br has 1 Sn at 2.64 Å and 4 Rb at 3.80 Å.", "Formation energy: −1.266 eV per atom, from bcc Rb (space group Im-3m), white Sn (space group I4_1/amd; revPBE+D3 puts this form 96 meV per atom lower than grey Sn) and solid Br₂ (space group Cmce).", "Magnetism: no moments survive from a start with parallel spins.", "Band gap (revPBE+D3): 1.24 eV, direct, at Γ."]}, "run_times": {"this_calculation": ["revPBE+D3 single point, 2 runs (9 atoms): 4 s (3×3×3 k-mesh, spin-polarised) and 4 s (5×5×5 k-mesh) on 4 vCPUs (AMD EPYC).", "revPBE+D3 relaxation (9 atoms, 3×3×3 k-mesh, 4 steps): 7 s on 4 vCPUs (AMD EPYC).", "revPBE+D3 single point with band energies, 2 runs (9 atoms, 3×3×3 k-mesh): 4 s (bands at 20 k-points) and 4 s (bands at 2 k-points) on 4 vCPUs (AMD EPYC).", "s-dftd3, D3 dispersion energies at several volumes (9 atoms): 1 s on 4 vCPUs (AMD EPYC).", "Together these used 96 vCPU-seconds."]}}